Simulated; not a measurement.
{"formula": "Zr2AgAl", "space_group": "Pmmm", "property": "relaxed structure and formation energy", "method": {"name": "r²SCAN", "program": "dft", "known_error": "On alloys and other crystals with few anions or none in our tests, it missed measured formation enthalpies by 0.05 eV per atom and volumes by 1.5% on average. Its competing phases and elements may have used any of our builds. Put on one zero, their energies agreed within 0.13 meV per atom in nine of ten, but about one magnetic run in fifty ended in another state."}, "notes": ["A learned potential took the relaxation's first steps, and DFT finished it. No distortion of lower symmetry was looked for, except any that an order of spins or orbitals brings, so the crystal may be unstable against one.", "The hull is built from a list of measured and predicted phases of these elements, in the same method. Most of those were relaxed by a learned potential and then loosely by DFT, which in a few left the potential's cell as it was.", "In our tests the cohesive energies of 22 transition metals missed by 0.4 eV per atom on average, and a compound carries its elements' errors in proportion.", "The states at the Fermi level are averaged over about 0.1 eV.", "The formation energy is relative to ω-Zr (lower in r²SCAN than its usual form), fcc Ag and fcc Al.", "Our list of phases has no other structure of this formula, so none was compared."], "structure": {"cell": {"a": 3.199, "b": 4.202, "c": 5.803}, "sites": [["Zr", "2q", 0, 0, 0.2527], ["Ag", "1f", 0.5, 0.5, 0], ["Al", "1h", 0.5, 0.5, 0.5]], "relaxed_in": "r²SCAN", "before_relaxation": {"source": "a calculated one from the Alexandria database", "space_group": "Pmmm", "cell": {"a": 3.207, "b": 4.223, "c": 5.837}, "sites": [["Zr", "2q", 0, 0, 0.2526], ["Ag", "1f", 0.5, 0.5, 0], ["Al", "1h", 0.5, 0.5, 0.5]]}}, "values": {"formation_energy_eV_per_atom": -0.238, "energy_above_hull_meV_per_atom": 102, "cohesive_energy_eV_per_atom": 4.7, "band_gap_eV": 0.0, "states_at_fermi_level_per_eV_per_atom": 0.78, "unenhanced_sommerfeld_coefficient_mJ_per_K2_per_mol_of_atoms": 1.84, "density_g_per_cm3": 6.75, "volume_Å3_per_atom": 19.5, "magnetic_order": "none", "dimensions_of_bonding": 3, "is_polar": false, "nearest_neighbours_Å": {"Zr–Zr": 2.87, "Ag–Al": 2.9}, "neighbours": {"Zr": "4 Zr (1 at 2.87, 1 at 2.93 and 2 at 3.20 Å), 4 Al at 3.01 Å and 4 Ag at 3.02 Å [cuboctahedron]", "Ag": "2 Al at 2.90 Å, 8 Zr at 3.02 Å and 2 Ag at 3.20 Å [cuboctahedron]", "Al": "2 Ag at 2.90 Å, 8 Zr at 3.01 Å and 2 Al at 3.20 Å [cuboctahedron]"}, "lowest_mixture_of_other_formulas": [{"formula": "Zr4Al3", "space_group": "P6/mmm", "share_of_atoms": 0.583, "formation_energy_eV_per_atom": -0.512, "structure_is_from": "the Materials Project"}, {"formula": "ZrAg", "space_group": "P4/nmm", "share_of_atoms": 0.333, "formation_energy_eV_per_atom": -0.123, "structure_is_from": "the Materials Project"}, {"formula": "Ag", "share_of_atoms": 0.083}], "energy_above_that_mixture_meV_per_atom": 102}, "notes_on_the_results": {"notes": ["No lower state came from starting with parallel or opposed spins. The first, coarse run had moments, which died in the relaxation."]}, "run_times": {"relaxation_and_ground_state": ["The learned potential PET-MAD, first guess at the structure, which DFT may not use (4 atoms): 12 s on 4 vCPUs (Intel Xeon).", "r²SCAN single point, 15 runs: from 5 s (4 atoms, 384 k-points, light settings) to 17 s (8 atoms, 192 k-points, spin-polarised, light settings) on 4 vCPUs, summing to 2.9 min.", "r²SCAN relaxation, 3 runs (4 atoms): from 9 s to 19 s (both of those: 500 k-points, spin-polarised, 8 steps) on 16 vCPUs (Intel Xeon), summing to 43 s.", "r²SCAN single point with band energies (4 atoms, 540 k-points, bands at 428 k-points): 14 s on 4 vCPUs (Intel Xeon).", "Together these used 25 vCPU-minutes."]}}